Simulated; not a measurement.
{"formula": "CaRuIrB2", "space_group": "I-4m2", "property": "Mössbauer parameters", "of": {"nucleus": "193Ir"}, "method": {"name": "r²SCAN", "program": "dft", "known_error": "These runs use's own PAW data, which differ from the ground state's."}, "notes": ["Spin–orbit coupling is left out, which can move the gradients at and beside Ir. In our tests it moved some heavy elements' by next to nothing, and Bi's in Bi₂Se₃ by over half."], "structure": {"cell": {"a": 3.971, "c": 9.781}, "sites": [["Ca", "2a", 0, 0, 0], ["Ru", "2c", 0, 0.5, 0.25], ["Ir", "2d", 0, 0.5, 0.75], ["B", "4e", 0, 0, 0.3171]], "relaxed_in": "r²SCAN", "starting_structure": "a calculated one from the Alexandria database"}, "values": {"sites": {"Ir": {"isomer_shift_mm_per_s": 0.65, "quadrupole_splitting_mm_per_s": 6.4, "Vzz_1e21_V_per_m2": 41.5, "asymmetry": 0, "Vzz_axis": "along c"}}}, "ground_state": {"method": "r²SCAN", "program": "dft", "energy_above_hull_meV_per_atom": 38, "magnetic_order": "none"}, "notes_on_the_results": {"notes": ["The parameters are for atoms at rest. Velocities are for the γ ray of 73 keV. The splitting has the sign of eQVzz, for the ground level's tabulated quadrupole moment Q of +751 mb (Stone, IAEA, INDC(NDS)-0833, 2021).", "By Löwdin's projections in the DFT code, Ir's d orbitals hold 7.86 electrons, and dxy + dx²−y² − (dxz + dyz)/2 − dz² is −0.40, with z along the axis of Vzz. These counts move charge from anions to cations, so they compare only between sites with like neighbours, and to about 0.03 electron. A positive imbalance makes Vzz more positive, but uneven p orbitals, which aren't counted, often outweigh it.", "The isomer shift is against Ir metal, from the density at the nucleus by a straight line that is fitted to the measured shifts of 7 sites. So few sites make the known error itself unsure, and five of them are complex ions, which we calculated in salts of our own choice."]}, "run_times": {"this_property": ["r²SCAN single point with electric field gradients (5 atoms, 5,400 k-points): 24 s on 4 vCPUs (Intel Xeon).", "r²SCAN single point with electric field gradients on a coarser k-mesh as a check (5 atoms, 3,087 k-points): 14 s on 4 vCPUs (Intel Xeon).", "r²SCAN single point (5 atoms, 1,125 k-points): 13 s on 4 vCPUs (AMD EPYC).", "Together these used 3.4 vCPU-minutes."]}}